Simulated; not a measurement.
{"formula": "CaScHfIr2", "space_group": "I-4m2", "property": "electric field gradients and quadrupole couplings", "method": {"name": "r²SCAN", "program": "dft", "known_error": "These runs use's own PAW data, which differ from the ground state's."}, "notes": ["The gradients are for atoms at rest. Vzz is the tensor's principal value of largest size. A coupling is the size of eQVzz/h, for the isotope's tabulated quadrupole moment Q (Stone, IAEA, INDC(NDS)-0833, 2021).", "Spin–orbit coupling is left out, which can move the gradients at and beside Hf and Ir. In our tests it moved some heavy elements' by next to nothing, and Bi's in Bi₂Se₃ by over half."], "caution": "Some of these results are doubtful; see the notes after them.", "values": {"sites": {"Ca": {"Vzz_1e21_V_per_m2": 1.1, "asymmetry": 0.0, "isotope": "43Ca", "quadrupole_coupling_size_MHz": 1.09, "highest_NQR_line_MHz": 0.233}, "Sc": {"Vzz_1e21_V_per_m2": 2.43, "asymmetry": 0.0, "isotope": "45Sc", "quadrupole_coupling_size_MHz": 12.9, "highest_NQR_line_MHz": 2.77}, "Hf": {"Vzz_1e21_V_per_m2": 11.8, "asymmetry": 0.0, "isotope": "177Hf", "quadrupole_coupling_size_MHz": 964, "highest_NQR_line_MHz": 207}, "Ir": {"Vzz_1e21_V_per_m2": -26.0, "asymmetry": 0.06, "Vzz_axis": "along c (towards a neighbouring Ir)", "isotope": "191Ir", "quadrupole_coupling_size_MHz": 514, "highest_NQR_line_MHz": 257}}}, "structure": {"cell": {"a": 4.374, "c": 11.342}, "sites": [["Ca", "2a", 0, 0, 0], ["Sc", "2c", 0, 0.5, 0.25], ["Hf", "2d", 0, 0.5, 0.75], ["Ir", "4e", 0, 0, 0.3865]], "relaxed_in": "r²SCAN", "starting_structure": "a calculated one from the Alexandria database"}, "ground_state": {"method": "r²SCAN", "program": "dft", "energy_above_hull_meV_per_atom": 58, "magnetic_order": "none"}, "notes_on_the_results": {"notes": ["By Löwdin's projections in the DFT code, Ir's d orbitals hold 8.15 electrons, and dxy + dx²−y² − (dxz + dyz)/2 − dz² is +0.11, with z along the axis of Vzz. These counts move charge from anions to cations, so they compare only between sites with like neighbours, and to about 0.03 electron. A positive imbalance makes Vzz more positive, but uneven p orbitals, which aren't counted, often outweigh it.", "The gradient at Ir is less sure than the known error says.", "At Ca, Sc and Hf, a coarser mesh of k-points may change the gradient by up to a quarter, or by 0.04 × 10²¹ V/m² where it is small."]}, "run_times": {"this_property": ["r²SCAN single point with electric field gradients (5 atoms, 4,000 k-points): 72 s on 4 vCPUs (Intel Xeon).", "r²SCAN single point with electric field gradients on a coarser k-mesh as a check (5 atoms, 1,728 k-points): 62 s on 4 vCPUs (Intel Xeon).", "r²SCAN single point (5 atoms, 864 k-points): 22 s on 4 vCPUs (AMD EPYC).", "Together these used 10 vCPU-minutes."]}}